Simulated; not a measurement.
{"formula": "CuVCl4", "space_group": "P2/m", "property": "magnetic ground state among collinear orders", "method": {"name": "r²SCAN+U+rVV10 (U = 1 eV on V)", "program": "dft", "known_error": "On oxides and halides with a U in our tests, it told rightly whether a magnet has a net moment or is an antiferromagnet in 158 of 184, missed measured ordered moments by 0.3 μB on average, and gave an order to 10 of 11 that really have none. Its competing phases and elements may have used any of our builds. Put on one zero, their energies agreed within 0.13 meV per atom in nine of ten, but about one magnetic run in fifty ended in another state."}, "notes": ["The moments are spins alone, and a site's is that within a sphere whose radius is about 0.4 of its atom's shortest bond.", "A label such as Cl2 counts that element's sites, in the structure's order.", "The polarisation is averaged over about 0.1 eV.", "r²SCAN binds monovalent Cu in halides too weakly against divalent Cu and the metal, by 0.3 to 0.5 eV for each Cu atom in our tests against measurement. So it makes the real CuCl, CuBr and CuI unstable, and halides with less Cu too stable."], "caution": "Some of these results are doubtful; see the notes after them.", "structure": {"cell": {"a": 5.752, "b": 3.495, "c": 6.281, "beta": 93.5}, "sites": [["Cu", "1a", 0, 0, 0], ["V", "1f", 0, 0.5, 0.5], ["Cl", "2m", 0.2502, 0, 0.6572], ["Cl", "2n", 0.2158, 0.5, 0.1779]], "relaxed_in": "r²SCAN+U+rVV10 (U = 1 eV on V)", "starting_structure": "a calculated one from the Alexandria database"}, "values": {"magnetic_order": "ferrimagnetic", "kind_of_order_is_decided_in_this_method": false, "net_moment_μB_per_formula_unit": 2.0, "magnetisation_T": 0.18, "site_moments_μB": {"Cu": -0.37, "V": 2.19, "Cl2": -0.1}, "spin_polarisation_at_fermi_level_percent": 100, "whole_band_gap_of_the_insulating_spin_eV": 3.81, "list_of_orders": [{"order": "parallel spins on V with Cu opposed", "energy_meV_per_magnetic_atom": 0}, {"order": "spins opposed in none of the V–V pairs at 3.50 Å, all at 5.75 Å and none at 6.28 Å", "energy_meV_per_magnetic_atom": 4.2}, {"order": "spins opposed in all of the V–V pairs at 3.50 Å, none at 5.75 Å and all at 6.28 Å", "energy_meV_per_magnetic_atom": 33}, {"order": "spins opposed in all of the V–V pairs at 3.50 Å, all at 5.75 Å and all at 6.28 Å", "energy_meV_per_magnetic_atom": 34}]}, "ground_state": {"method": "r²SCAN+U+rVV10", "program": "dft", "energy_above_hull_meV_per_atom": 3}, "notes_on_the_results": {"notes": ["By their coarse meshes of k-points, the list's energies can be several meV off.", "The magnetic order is undecided, since the lowest states are too close to rank with confidence. One of them has opposed spins and no net moment, and the values are for another.", "This is the lowest state found from 18 collinear starts. The list's distances and energies, per V, are from rougher runs with fewer k-points, on the structure relaxed from parallel spins. With the two compared states relaxed and with the full k-points, the best other state whose large spins aren't parallel lies 3.7 meV per V higher. The list leaves out further states, from +46 up.", "The electrons with a U may settle in several states, and this is the lowest that a search found in this cell. A run that starts from free atoms' orbitals, with high parallel spins, ends instead in another metallic state. That lies 24 meV per atom above the lowest state that a search of the orbitals finds, with both on a starting guess that a learned potential had relaxed and DFT hadn't.", "It is a half-metal, with its gap in the minority spin.", "The crystal comes out as a metal with its U, which suits insulators: a U favours moments, and an order of charges or orbitals that would open a gap can be missed."]}}